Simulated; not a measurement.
{"formula": "C4H12O3Si", "space_group": "P2_1/c", "property": "spin–orbit splittings at the band edges", "method": {"name": "r²SCAN with spin–orbit coupling", "program": "dft", "known_error": "In our tests on 11 semiconductors with no atom heavier than tellurium, r²SCAN's split-off energies were typically 5% under the measured ones (in Carrier and Wei, arXiv:cond-mat/0403409), while its gaps are usually too narrow, and its spin splittings have had only one test against measurement (Sakano et al., arXiv:1205.3005)."}, "notes": ["The bands, and so the gap, were made self-consistent with spin–orbit coupling, with no atom moved.", "The crystal has an inversion, which with time reversal keeps every level twofold, so no band's spins are split.", "Coordinates of k are in the reciprocal axes of the conventional cell.", "The remaining notes are on the crystal's structure and ground state.", "In a crystal of molecules, the gap in r²SCAN+rVV10 was typically 35 to 45% narrower than by G₀W₀ in our tests."], "values": {"r²SCAN_gap_without_the_coupling_eV": 5.56, "r²SCAN_gap_with_the_coupling_eV": 5.56, "valence_top_at": "near k = (0, 0.33, 0)", "conduction_bottom_at": "Γ", "valence_spin_splitting_meV": 0, "valence_spin_splitting_coefficient_α_eV_Å": 0, "conduction_spin_splitting_meV": 0, "conduction_spin_splitting_coefficient_α_eV_Å": 0}, "structure": {"cell": {"a": 7.151, "b": 8.208, "c": 11.909, "beta": 99.55}, "sites": [["H", "4e", -0.0039, 0.1429, 0.0277], ["H", "4e", 0.0266, 0.648, 0.002], ["H", "4e", 0.1222, 0.1408, 0.2145], ["H", "4e", 0.1784, 0.6234, 0.7589], ["H", "4e", 0.1745, 0.0062, 0.7629], ["H", "4e", 0.2843, 0.7317, 0.5944], ["H", "4e", 0.285, 0.5644, 0.3986], ["H", "4e", 0.3333, 0.6336, 0.9375], ["H", "4e", 0.3656, 0.1113, 0.2644], ["H", "4e", 0.356, 0.1053, 0.5736], ["H", "4e", 0.4168, 0.0461, 0.8111], ["H", "4e", 0.4143, 0.1863, 0.0939], ["Si", "4e", 0.2209, 0.2331, 0.9033], ["C", "4e", 0.0111, 0.7329, 0.5415], ["C", "4e", 0.2249, 0.1074, 0.2902], ["C", "4e", 0.2782, 0.0366, 0.8382], ["C", "4e", 0.4022, 0.2138, 0.5317], ["O", "4e", 0.1722, 0.7012, 0.6276], ["O", "4e", 0.1851, 0.5537, 0.8269], ["O", "4e", 0.4182, 0.6826, 0.0028]], "relaxed_in": "r²SCAN+rVV10", "starting_structure": "a measured one from the Crystallography Open Database"}, "ground_state": {"method": "r²SCAN+rVV10", "program": "dft", "energy_above_hull_meV_per_atom": 355, "magnetic_order": "none"}, "notes_on_the_results": {"notes": ["Without the coupling, neither edge is a threefold level that lies clear of the other bands, so no split-off energy is given.", "The remaining notes are on the crystal's structure and ground state.", "Its volume ends 5% smaller than in the measured structure from which it began. The calculation leaves out thermal and zero-point expansion."]}, "run_times": {"this_property": ["r²SCAN single point, 2 runs (80 atoms): 9 s (18 k-points) and 25 s (72 k-points) on 16 vCPUs (Intel Xeon).", "r²SCAN single point with band energies, 3 runs (80 atoms, 18 k-points): from 12 s (bands at 8 k-points) to 31 s (bands at 69 k-points) on 16 vCPUs (Intel Xeon), summing to 72 s.", "r²SCAN+SOC single point with band energies (80 atoms, 18 k-points, with a search for the band edges over many further k-points): 53 s on 16 vCPUs (Intel Xeon).", "Together these used 42 vCPU-minutes."]}}